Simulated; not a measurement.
{"guest": "C", "face": "C54-TiSi₂(131)", "about": "C on the face and between the atoms under it. That bears on whether it gathers at the face of a growing film of TiSi2, or is buried in it. The face was cut from the crystal with a = 4.81, b = 8.27, c = 8.54 Å, with Si and Ti outermost.", "coverage": "1 C atom in the cell, or 1.4 on each nm²", "method": "Plane-wave PAW DFT in VASP 6.6.1, with its usual datasets at 450 eV. rev-vdW-DF2 made the structures, from the proposals of the learned potential PET-MAD. RPBE, BEEF-vdW and r²SCAN+rVV10 are single points on those, with all lengths scaled to each one's own lattice. The face is an ideal one, in a small cell with no other defect, and energies are electronic unless they say otherwise. The slab is Ti20Si40, 9.8 Å thick with its lowest 18 atoms held, in a cell of 0.74 nm² by 23.3 Å. Its k-mesh is 3×2 shifted for structures and 4×4 shifted for energies, which are extrapolated from a Gaussian smearing of 0.2 eV, and have a dipole correction. The slab's runs have no spin, and each state was tested for a magnet from one start in rev-vdW-DF2. Against rev-vdW-DF2's, lengths are +0.7% in RPBE, -0.1% in BEEF-vdW, -0.4% in r²SCAN+rVV10. A depth is measured from the surface that a ball of radius 4 Å traces as it rolls over the film's nuclei. An atom is on the face where that is negative, shallow down to 2.15 Å, and deep from there to 4.3 Å.", "search": "PET-MAD relaxed 224 starts of the atom, on the face and under it, and found 50 minima that leave the other atoms on their sites. DFT relaxed the lowest few of each zone, and also started in up to three shallow holes where PET-MAD has no minimum. A zone's state is the lowest that ended there. Any structure in which whole planes of the film had slid was set aside, even if lower, since these values are for the unfaulted film. PET-MAD then tried 96 bands between near minima, and 48 pushes of the atom. A top is the highest saddle that DFT converged on the lowest route that was found between two states, and was followed down on both sides. A route may begin at any site on the face whose depth is less than −0.8 Å, since moves along the face are taken to be easier. A lower state or route may exist, and a hop this near the face needn't have the bulk's barrier. Last, as a test, each buried state with a film atom over 0.6 Å off its clean site was shaken at random, by about 0.08 Å an atom, and relaxed again. One such shake can miss an unstable state.", "known_errors": ["Our check against measurements, mostly quoted ones, had only lone atoms in pure metals, with no halogen and only two on a lattice site. It added the interstitials' zero-point energies. For the deepest H's energy against the enthalpy of solution in the bulk, in 14 cases (H), rev-vdW-DF2 was off by a mean 0.11 eV (24% of their mean size), and by 21% in the changes between them, which met our mark. The first figure is 42% in RPBE, 52% in BEEF-vdW and 23% in r²SCAN+rVV10. For the face's state against the deepest, beside the enthalpy of segregation, in 15 cases (C, S, Si and H), rev-vdW-DF2 was off by a mean 0.29 eV (23% of their mean size), and by 56% in the changes between them, which missed our mark. The first figure is 25% in RPBE, 25% in BEEF-vdW and 30% in r²SCAN+rVV10. Those on a lattice site were off by 0.70 eV (50%) and 0.75 eV (79%), against measurements that we had marked beforehand as weak.", "For the barriers against measured ones, most of which are of diffusion in the bulk and were set beside the inner hop's, in 15 cases (C, H, N and O), rev-vdW-DF2 was off by a mean 0.24 eV (18% of their mean size), and by 34% in the changes between them, which missed our mark. The first figure is 17% in RPBE, 19% in BEEF-vdW and 19% in r²SCAN+rVV10.", "In random samples, the differences between a case's states and tops moved by a mean 0.01 eV (1% of their mean size) and at most 0.10 eV, in 174 cases, with two more k-points each way in rev-vdW-DF2. Lone atoms' formation energies then moved by a mean 0.01 eV (1% of their mean size) and at most 0.14 eV, in 171 cases. The Bader charges' grid wasn't tested.", "Our DFT code, a second code with its own datasets, differed on the energies between states and tops by a mean 0.02 eV (1% of their mean size) and at most 0.14 eV, in 122 cases, and in r²SCAN+rVV10 by a mean 0.02 eV (1% of their mean size) and at most 0.15 eV, in 122 cases. It didn't repeat the formation energies.", "On lattice sites, a larger slab moved those differences in rev-vdW-DF2 by a mean 0.11 eV (13% of their mean size) and at most 0.53 eV, in 18 cases, and the formation energies by a mean 0.09 eV (5% of their mean size) and at most 0.59 eV, in 20 cases.", "Between the atoms, a larger slab moved those differences in rev-vdW-DF2 by a mean 0.08 eV (4% of their mean size) and at most 0.37 eV, in 9 cases, and the formation energies by a mean 0.05 eV (4% of their mean size) and at most 0.20 eV, in 9 cases.", "With three times the starts, on the same potential, 1 of 119 states and 1 of 15 tops were new or over 0.05 eV lower."], "states": {"on the face": {"formation_energy_eV": {"from": "CH4 less 2 H2, in the gas", "rev-vdW-DF2": 1.72, "RPBE": 2.06, "BEEF-vdW": 1.8, "r²SCAN+rVV10": 1.84, "range": "0.34 eV, 18% of their mean size", "signs": "agree"}, "in_rev-vdW-DF2": {"depth_Å": -0.71, "height_over_the_clean_face's_outermost_atoms_Å": 0.27, "nearest_neighbours_Å": {"Si": [1.81, 1.81], "Ti": [2.15, 2.32]}, "bader_charge_e": -2.14, "largest_move_of_a_film_atom_Å": 0.91, "strain_energy_of_the_film_without_its_guests_on_the_structures_mesh_eV": 0.72, "wavenumbers_cm-1": "275 342 869", "it_and_its_neighbours_Å": "C 0.00 0.00 0.27; Si -0.82 -1.36 -0.59; Si 1.27 1.26 0.53; Ti -1.97 0.81 -0.05; Ti 1.88 -1.07 -0.58"}}, "shallow": {"formation_energy_eV": {"from": "CH4 less 2 H2, in the gas", "rev-vdW-DF2": 1.9, "RPBE": 2.43, "BEEF-vdW": 2.14, "r²SCAN+rVV10": 2.18, "range": "0.53 eV, 25% of their mean size", "signs": "agree"}, "energy_over_that_on_the_face_eV": {"rev-vdW-DF2": 0.18, "RPBE": 0.38, "BEEF-vdW": 0.34, "r²SCAN+rVV10": 0.34, "range": "0.20 eV, 65% of their mean size", "signs": "agree"}, "in_rev-vdW-DF2": {"depth_Å": 1.35, "height_over_the_clean_face's_outermost_atoms_Å": -1.12, "nearest_neighbours_Å": {"Si": [1.93, 2.05, 2.1], "Ti": [2.35]}, "bader_charge_e": -1.93, "largest_move_of_a_film_atom_Å": 1.4, "strain_energy_of_the_film_without_its_guests_on_the_structures_mesh_eV": 1.39, "wavenumbers_cm-1": "270 370 586", "it_and_its_neighbours_Å": "C 0.00 0.00 -1.12; Si -0.23 0.25 0.78; Si 0.78 -1.58 -2.16; Si -1.18 0.70 -2.71; Ti 1.48 0.76 -2.77"}}, "deep": {"formation_energy_eV": {"from": "CH4 less 2 H2, in the gas", "rev-vdW-DF2": 2.76, "RPBE": 3.24, "BEEF-vdW": 2.96, "r²SCAN+rVV10": 3.01, "range": "0.48 eV, 16% of their mean size", "signs": "agree"}, "energy_over_that_on_the_face_eV": {"rev-vdW-DF2": 1.04, "RPBE": 1.18, "BEEF-vdW": 1.16, "r²SCAN+rVV10": 1.17, "range": "0.14 eV, 12% of their mean size", "signs": "agree"}, "in_rev-vdW-DF2": {"depth_Å": 2.41, "height_over_the_clean_face's_outermost_atoms_Å": -3.2, "nearest_neighbours_Å": {"Si": [1.92, 1.93, 2.0, 2.06]}, "bader_charge_e": -2.44, "largest_move_of_a_film_atom_Å": 0.27, "strain_energy_of_the_film_without_its_guests_on_the_structures_mesh_eV": 1.0, "wavenumbers_cm-1": "318 497 548", "it_and_its_neighbours_Å": "C 0.00 0.00 -3.20; Si -0.69 -0.77 -4.82; Si 0.62 -1.52 -2.18; Si 1.47 1.31 -2.81; Si -1.52 1.34 -2.86"}}}, "barriers": {"rates": "By transition-state theory for one atom, at kT/h over the highest in free energy of the top and the two states, with no tunnelling or count of equivalent paths. Only that atom vibrates, harmonically and as in rev-vdW-DF2, with modes under 50 cm⁻¹ raised to that. At a top it has the two modes across its own motion.", "°C": [200, 300, 400], "from the face to the shallow state": {"route": "PET-MAD's route has 6 saddles, of which DFT tried the highest 4. DFT tried the tops of 3 routes.", "inward": {"barrier_eV": {"rev-vdW-DF2": 0.57, "RPBE": 0.63, "BEEF-vdW": 0.65, "r²SCAN+rVV10": 0.66, "range": "0.09 eV, 14% of their mean size"}, "rev-vdW-DF2_zero_point_change_to_the_top_eV": -0.02, "rev-vdW-DF2_prefactor_at_300_°C_per_s": "5.7e+12", "log10_rate_constant_per_s": {"rev-vdW-DF2": [6.9, 8.0, 8.7], "RPBE": [6.2, 7.4, 8.2], "BEEF-vdW": [6.1, 7.2, 8.1], "r²SCAN+rVV10": [6.0, 7.2, 8.0], "range": [0.9, 0.8, 0.7]}}, "outward": {"no_single_barrier_or_rate": "In rev-vdW-DF2 on the structures' mesh, the route passes a minimum 0.14 eV under this state, at a depth of -0.2 Å, from which it has to climb 0.51 eV. That minimum would hold the atom, and the top's height wouldn't give the time that this way takes.", "top_over_this_state_eV": {"rev-vdW-DF2": 0.38, "RPBE": 0.26, "BEEF-vdW": 0.31, "r²SCAN+rVV10": 0.32, "range": "0.12 eV, 38% of their mean size"}}, "top_in_rev-vdW-DF2": {"depth_Å": -0.66, "height_over_the_clean_face's_outermost_atoms_Å": 0.2, "nearest_neighbours_Å": {"Si": [1.84, 1.93], "Ti": [2.06, 2.23]}, "bader_charge_e": -1.99, "largest_move_of_a_film_atom_Å": 1.44, "strain_energy_of_the_film_without_its_guests_on_the_structures_mesh_eV": 1.6, "wavenumbers_cm-1": "421 668", "it_and_its_neighbours_Å": "C 0.00 0.00 0.20; Si 1.78 -0.46 0.34; Si -0.48 1.87 0.12; Ti -1.90 -0.12 -0.58; Ti 0.04 -2.21 -0.12"}, "minima_on_its_two_sides_in_rev-vdW-DF2": {"outer": {"is": "on the face", "depth_Å": -0.85, "eV_against_the_top_on_the_structures_mesh": -0.41}, "inner": {"is": "with one of the film's atoms moved by over 1.5 Å", "depth_Å": -0.17, "eV_against_the_top_on_the_structures_mesh": -0.51}}}, "from the shallow state to the deep state": {"route": "PET-MAD's route has 1 saddle. DFT tried the tops of 3 routes.", "inward": {"barrier_eV": {"rev-vdW-DF2": 1.49, "RPBE": 1.37, "BEEF-vdW": 1.42, "r²SCAN+rVV10": 1.45, "range": "0.12 eV, 8% of their mean size"}, "rev-vdW-DF2_zero_point_change_to_the_top_eV": -0.02, "rev-vdW-DF2_prefactor_at_300_°C_per_s": "6.6e+12", "log10_rate_constant_per_s": {"rev-vdW-DF2": [-2.9, -0.1, 1.8], "RPBE": [-1.6, 0.9, 2.7], "BEEF-vdW": [-2.1, 0.5, 2.4], "r²SCAN+rVV10": [-2.5, 0.2, 2.1], "range": [1.3, 1.0, 0.9]}}, "outward": {"barrier_eV": {"rev-vdW-DF2": 0.63, "RPBE": 0.57, "BEEF-vdW": 0.6, "r²SCAN+rVV10": 0.62, "range": "0.06 eV, 10% of their mean size"}, "rev-vdW-DF2_zero_point_change_to_the_top_eV": -0.03, "rev-vdW-DF2_prefactor_at_300_°C_per_s": "8.5e+12", "log10_rate_constant_per_s": {"rev-vdW-DF2": [6.5, 7.6, 8.5], "RPBE": [7.1, 8.1, 8.9], "BEEF-vdW": [6.8, 7.9, 8.7], "r²SCAN+rVV10": [6.6, 7.7, 8.5], "range": [0.6, 0.5, 0.4]}}, "top_in_rev-vdW-DF2": {"depth_Å": 1.97, "height_over_the_clean_face's_outermost_atoms_Å": -2.6, "nearest_neighbours_Å": {"Si": [1.9, 2.03], "Ti": [2.17]}, "bader_charge_e": -1.75, "largest_move_of_a_film_atom_Å": 1.27, "strain_energy_of_the_film_without_its_guests_on_the_structures_mesh_eV": 1.59, "wavenumbers_cm-1": "315 563", "it_and_its_neighbours_Å": "C 0.00 0.00 -2.60; Si -1.04 -1.10 -1.45; Si 0.33 1.98 -2.84; Ti 0.91 0.26 -4.55"}, "minima_on_its_two_sides_in_rev-vdW-DF2": {"outer": {"is": "shallow", "depth_Å": 1.35, "eV_against_the_top_on_the_structures_mesh": -1.5}, "inner": {"is": "deep", "depth_Å": 2.18, "eV_against_the_top_on_the_structures_mesh": -0.28}}}}, "doubts": ["Some of these results are doubtful; see the notes after them."], "notes_on_the_results": {"doubts": ["The shallow state has one of the film's atoms 1.4 Å off its site, so its energy includes that rearrangement.", "The top before the shallow state has a minimum on its inner side that lies 0.14 eV under that side's state, so the barrier from there is that much higher.", "The top before the shallow state is mainly a motion of other atoms than the one that goes in, so its prefactors are rough."]}, "run_times": ["rev-vdW-DF2 single points on a crystal at several volumes in VASP (6 atoms): 784 s on 16 vCPUs (AMD EPYC).", "RPBE single points on a crystal at several volumes in VASP (6 atoms): 281 s on 16 vCPUs (AMD EPYC).", "BEEF-vdW single points on a crystal at several volumes in VASP (6 atoms): 917 s on 16 vCPUs (AMD EPYC).", "r²SCAN+rVV10 single points on a crystal at several volumes in VASP (6 atoms): 1,004 s on 16 vCPUs (AMD EPYC).", "a search with the learned potential PET-MAD, 6 runs (60 to 61 atoms): 32 to 3,058 s each on 16 vCPUs (AMD EPYC, Intel Xeon).", "rev-vdW-DF2 relaxation of a slab in VASP, with the learned potential PET-MAD choosing the steps, 16 runs (60 to 61 atoms): 510 to 1,404 s each on 16 vCPUs (AMD EPYC, Intel Xeon).", "rev-vdW-DF2 single point on a slab in VASP, with Bader's charges by critic2, 12 runs (60 to 61 atoms): 561 to 3,201 s each on 16 vCPUs (AMD EPYC, Intel Xeon).", "RPBE, BEEF-vdW and r²SCAN+rVV10 single points on a slab in VASP, 6 runs (60 to 61 atoms): 2,307 to 5,746 s each on 16 vCPUs (AMD EPYC).", "rev-vdW-DF2 test for spin in VASP (60 atoms): 1,679 s on 16 vCPUs (Intel Xeon).", "rev-vdW-DF2 test for spin, force constants of a guest, and single point without it in VASP (61 atoms): 1,133 s on 32 vCPUs (Intel Xeon).", "rev-vdW-DF2 test for spin, force constants of a guest, and single point without it in VASP, 4 runs (61 atoms): 1,721 to 5,814 s each on 16 vCPUs (AMD EPYC).", "rev-vdW-DF2 single point on a slab in VASP, with Bader's charges by critic2 (61 atoms): 1,427 s on 32 vCPUs (AMD EPYC).", "rev-vdW-DF2 search for a saddle in VASP, with the learned potential PET-MAD choosing the steps, 13 runs (61 atoms): 783 to 2,643 s each on 16 vCPUs (AMD EPYC, Intel Xeon).", "rev-vdW-DF2 relaxations from a saddle's two sides in VASP, with the learned potential PET-MAD choosing the steps, 3 runs (61 atoms): 1,235 to 3,356 s each on 16 vCPUs (AMD EPYC, Intel Xeon).", "rev-vdW-DF2 band between two minima in VASP, with the learned potential PET-MAD choosing the steps (61 atoms): 14,739 s on 32 vCPUs (Intel Xeon).", "rev-vdW-DF2 relaxation of a molecule, and its single points in four functionals, in VASP, 2 runs (2 to 5 atoms): 132 to 153 s each on 16 vCPUs (AMD EPYC)."]}